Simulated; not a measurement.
{"formula": "K4ScPu3O12", "space_group": "I4/m", "property": "relaxed structure and formation energy", "method": {"name": "r²SCAN+U (U = 1 eV on Pu)", "program": "dft", "known_error": "On 18 oxides and halides of Np and Pu in our tests, each left out of the fit of its elements' energies, it missed measured formation enthalpies by 0.04 eV per atom on average, but, partly against estimated enthalpies, it put some halides 0.05 to 0.27 too low."}, "notes": ["A learned potential took the relaxation's first steps, and DFT finished it. No distortion of lower symmetry was looked for, except any that an order of spins or orbitals brings, so the crystal may be unstable against one.", "The values with spin–orbit coupling rest on a further run, with no atom moved and the spins started along c. All the others leave it out.", "The hull is built from a list of measured and predicted phases of these elements, in the same method. Most of those were relaxed by a learned potential and then loosely by DFT, which in a few left the potential's cell as it was.", "The energies of the metals with a U, and of O₂, F₂ and Cl₂, each have a shift that is fitted to measured formation enthalpies.", "The density takes Pu's mass number as 244.", "A label such as Pu1 counts that element's sites, in the structure's order.", "The formation energy is relative to bcc K, hcp Sc (ferromagnetic in r²SCAN, unlike the real metal; the moments lower that metal by about 40 meV per Sc atom), Pu's fitted energy and O₂'s fitted energy.", "Our list of phases has no other structure of this formula, so none was compared.", "The moments on plutonium are the spins alone, without the orbital moment, which opposes the spin and is usually as large or larger. The real moments on plutonium, and their order, may be quite different, or they may vanish.", "Plutonium has no stable isotope, so this crystal is radioactive.", "The formation energy isn't corrected for spin–orbit coupling.", "In our tests on NpO₂ and PuO₂, the gap in r²SCAN+U was 0.9 to 1.4 eV too narrow (against the measured gaps in McCleskey et al., J. Appl. Phys. 113, 013515, 2013).", "With spin–orbit coupling a gap in r²SCAN+U is usually too narrow, so it needn't be nearer the real one than the gap without.", "r²SCAN+U can choose the wrong magnetic order, or give one to a crystal that really has none.", "With a U, an order of the f orbitals can distort a crystal far more than it really does."], "caution": "Some of these results are doubtful; see the notes after them.", "values": {"formation_energy_eV_per_atom": -2.716, "energy_above_hull_meV_per_atom": 52, "band_gap_eV": 1.28, "density_g_per_cm3": 6.32, "volume_Å3_per_atom": 14.79, "magnetic_order": "ferrimagnetic", "kind_of_order_is_decided_in_this_method": true, "net_moment_μB_per_formula_unit": 1.0, "band_gap_with_spin_orbit_eV": 1.11, "dimensions_of_bonding": 3, "is_polar": false, "nearest_neighbours_Å": {"Pu–O": 2.01, "Sc–O": 2.12, "K–O": 2.94}, "neighbours": {"K": "12 O at 2.94 to 3.00 Å [KO₁₂ cuboctahedron]", "Sc": "6 O (2 at 2.12 and 4 at 2.19 Å) [ScO₆ octahedron]", "Pu1": "6 O (2 at 2.08 and 4 at 2.15 Å) [PuO₆ octahedron]", "Pu2": "6 O (2 at 2.01, 2 at 2.05 and 2 at 2.10 Å) [PuO₆ octahedron]", "O1 and O4": "2 Pu at 2.05 to 2.15 Å (178 to 180° apart) and 4 K at 2.94 to 3.00 Å", "O2 and O3": "1 Pu at 2.01 to 2.08 Å, 1 Sc at 2.12 to 2.19 Å and 4 K at 2.96 to 2.98 Å"}, "shortest_distances_of_other_pairs_Å": {"K–Sc": 3.63, "K–Pu": 3.63}, "lowest_mixture_of_other_formulas": [{"formula": "K2PuO4", "space_group": "I4/mmm", "share_of_atoms": 0.525, "formation_energy_eV_per_atom": -2.456, "structure_is_from": "the Materials Project"}, {"formula": "K2Pu2O7", "space_group": "P-1", "share_of_atoms": 0.275, "formation_energy_eV_per_atom": -2.598, "structure_is_by_analogy": true}, {"formula": "Sc2O3", "space_group": "Ia-3", "share_of_atoms": 0.125, "formation_energy_eV_per_atom": -3.946, "structure_is_from": "the Materials Project"}, {"formula": "PuO2", "space_group": "Fm-3m", "share_of_atoms": 0.075, "formation_energy_eV_per_atom": -3.613, "structure_is_from": "the Materials Project"}], "energy_above_that_mixture_meV_per_atom": 52}, "structure": {"cell": {"a": 8.392, "c": 8.399}, "sites": [["K", "8f", 0.25, 0.25, 0.25], ["Sc", "2a", 0, 0, 0], ["Pu", "2b", 0, 0, 0.5], ["Pu", "4c", 0, 0.5, 0], ["O", "4d", 0, 0.5, 0.25], ["O", "4e", 0, 0, 0.2527], ["O", "8h", 0.0014, 0.261, 0], ["O", "8h", 0.2444, 0.5053, 0]], "relaxed_in": "r²SCAN+U (U = 1 eV on Pu)", "before_relaxation": {"source": "a calculated one from the Alexandria database", "space_group": "Im-3m", "cell": {"a": 8.447}, "sites": [["K", "8c", 0.25, 0.25, 0.25], ["Sc", "2a", 0, 0, 0], ["Pu", "6b", 0, 0.5, 0.5], ["O", "12d", 0.25, 0, 0.5], ["O", "12e", 0.2582, 0, 0]]}}, "notes_on_the_results": {"notes": ["The crystal's structure is within 0.1 Å of space group Im-3m.", "The crystal's relaxation began in space group Im-3m with 20 atoms in the primitive cell, and didn't keep that symmetry.", "Through its 6 O, Sc shares corners with 6 Pu. Through its 6 O, each Pu shares corners with 2 Sc and 4 Pu (Pu–O–Pu 178 to 180°). That count leaves out K.", "Occupations of the f shells' natural orbitals, out of 1 for each spin, with U = 1 eV on Pu: Pu2, majority 0.99, 0.97, 0.51, 0.41, 0.31, 0.23, 0.22 and minority 0.29, 0.25, 0.24, 0.16, 0.15, 0.09, 0.00; Pu1, majority 0.98 × 3, 0.38, 0.29, 0.27, 0.03 and minority 0.24, 0.18, 0.17, 0.09, 0.08, 0.06, 0.00. These 5f orbitals are found without spin–orbit coupling, which would mix them, so the real states are combinations of them.", "The electrons with a U may settle in several states, and this is the lowest that a search found in this cell. The orbitals with a U have less symmetry than the starting structure, and the atoms were free to follow.", "Whether the band gap is direct is left open, since the calculated cell is nearly 4 copies of a smaller one, whose bands it folds together."]}, "run_times": {"relaxation_and_ground_state": ["The learned potential PET-OMat, first guess at the structure, which DFT may not use (20 atoms): 8 s on 4 vCPUs (AMD EPYC).", "r²SCAN+U single point, 9 runs (20 atoms, spin-polarised): from 43 s (32 k-points) to 19 min (36 k-points) on 4 vCPUs (Intel Xeon), summing to 69 min.", "r²SCAN+U single point, 25 runs: from 23 s (20 atoms, 3×3×3 k-mesh, spin-polarised, light settings) to 4.3 min (20 atoms, 6×6×6 k-mesh, spin-polarised) on 16 vCPUs, summing to 48 min.", "r²SCAN+U search for the lowest filling of the orbitals, 3 runs (20 atoms, 2×2×2 k-mesh, spin-polarised, light settings): 2.3 to 6.1 min each on 4 vCPUs (Intel Xeon), summing to 14 min.", "r²SCAN+U relaxation, with its SCF unconverged, 2 runs (20 atoms, spin-polarised): 9.4 min (5×5×5 k-mesh, 9 steps) and 16 min (48 k-points, 11 steps) on 16 vCPUs (Intel Xeon).", "r²SCAN+U relaxation, 9 runs (spin-polarised): from 4.8 min (20 atoms, 4×4×4 k-mesh, 6 steps) to 50 min (40 atoms, 18 k-points, 15 steps) on 16 vCPUs, summing to 3.6 h.", "r²SCAN+U single point with band energies, 3 runs (20 atoms, spin-polarised): from 71 s (3×3×3 k-mesh, bands at 23 k-points) to 3.0 min (150 k-points, bands at 56 k-points) on 16 vCPUs (Intel Xeon), summing to 6.5 min.", "r²SCAN+U+SOC single point with band energies, 2 runs (20 atoms, 3×3×3 k-mesh): 11 min (bands at 23 k-points) and 26 min (with a search for the band edges over many further k-points) on 16 vCPUs (Intel Xeon).", "Together these used 94 vCPU-hours."]}}